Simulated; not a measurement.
{"formula": "C2H8AuClN4S2", "space_group": "C2/c", "property": "band gap", "method": {"name": "HSE06, without phonons or spin–orbit coupling, but for the values that name the coupling", "program": "dft", "known_error": ""}, "notes": ["The change that spin–orbit coupling makes to the gap is from HSE06 made self-consistent with it."], "caution": "The crystal's structure or ground state is in some doubt; see the notes after the results.", "values": {"band_gap_eV": 3.95, "gap_type": "direct", "valence_top_at": "Γ", "conduction_bottom_at": "Γ", "least_direct_gap_eV": 3.95, "band_gap_with_spin_orbit_eV": 3.73, "least_direct_gap_with_spin_orbit_eV": 3.73}, "structure": {"cell": {"a": 8.445, "b": 15.812, "c": 6.573, "beta": 100.18}, "sites": [["Au", "4a", 0, 0, 0], ["C", "8f", 0.2518, 0.3618, 0.2778], ["N", "8f", 0.1766, 0.4304, 0.1943], ["N", "8f", 0.2059, 0.2867, 0.1987], ["H", "8f", 0.0984, 0.4248, 0.0575], ["H", "8f", 0.1138, 0.2817, 0.0772], ["H", "8f", 0.2071, 0.4883, 0.2525], ["H", "8f", 0.229, 0.2656, 0.7524], ["S", "8f", 0.0969, 0.1355, 0.5085], ["Cl", "4e", 0, 0.6331, 0.25]], "relaxed_in": "r²SCAN+rVV10", "starting_structure": "a measured one from the Crystallography Open Database"}, "ground_state": {"method": "r²SCAN+rVV10", "program": "dft", "energy_above_hull_meV_per_atom": 54, "band_gap_eV": 3.26, "band_gap_with_spin_orbit_eV": 3.05, "magnetic_order": "none"}, "notes_on_the_results": {"notes": ["The remaining notes are on the crystal's structure and ground state.", "Its cell's c ends 8% shorter than in the measured structure from which it began. The calculation leaves out thermal and zero-point expansion."]}, "run_times": {"this_property": ["HSE06 single point with band energies (36 atoms, 12 k-points, bands at 6 k-points): 25 s on 16 vCPUs (AMD EPYC).", "HSE06 single point (36 atoms, 12 k-points): 17 s on 16 vCPUs (Intel Xeon).", "HSE06+SOC single point (36 atoms, 12 k-points): 2.3 min on 16 vCPUs (Intel Xeon).", "Together these used 48 vCPU-minutes."]}}